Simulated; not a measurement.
{"formula": "Tl5Te2Cl", "space_group": "I4/mcm", "property": "surface energy and band edges", "of": {"face": "(0 0 1)", "termination": "half a plane of Cl, with 2 Tl at 1.19 Å beneath it as cut"}, "method": {"name": "r²SCAN+rVV10 on a slab, with HSE06 for the band edges that are marked so", "program": "dft", "known_error": "In our tests on ten faces, ionisation energies were on average 0.4 eV off in HSE06 and 0.8 in r²SCAN, and up to 1.1 and 1.7 too low (MgO), and seven faces' affinities 0.3 and 0.4 eV off on average, and up to 0.9 and 1.2; the surface energy is untested."}, "notes": ["The cut leaves half of one plane on each side, and a face that ends in a whole plane can have very different values.", "The cut breaks 12.3 Tl–Cl (3.16 to 3.63 Å) bonds per nm², besides 14.8 Tl–Tl (3.50 to 3.57 Å) contacts, for the two new faces together.", "The slab is bare and stoichiometric. A learned potential (PET-OMat) chose its cut and starting positions, from which r²SCAN+rVV10 relaxed it, with its middle held. A reconstruction may have been missed.", "The remaining notes are on the crystal's structure and ground state.", "The ground state's two gaps alone don't show whether spin–orbit coupling has inverted the bands."], "caution": "Some of these results are doubtful; see the notes after them.", "values": {"surface_energy_J_per_m2": 0.26, "ionisation_energy_eV": 3.97, "electron_affinity_eV": 3.85, "ionisation_energy_hse06_eV": 3.93, "electron_affinity_hse06_eV": 3.71, "gap_at_face_eV": 0.12, "tensile_surface_stress_averaged_over_directions_N_per_m": 0.1, "outer_atoms_move_out_from_slab_middle_A": {"Cl": -0.3}}, "structure": {"cell": {"a": 8.999, "c": 12.658}, "sites": [["Tl", "4c", 0, 0, 0], ["Tl", "16l", 0.1487, 0.6487, 0.1564], ["Te", "8h", 0.3448, 0.8448, 0], ["Cl", "4a", 0, 0, 0.25]], "relaxed_in": "r²SCAN+rVV10", "starting_structure": "a calculated one from the Materials Cloud three-dimensional crystals database, as copied in the data set Massive Atomic Diversity", "slab": {"atoms": 48, "thickness_A": 19.0, "surface_cell": {"a": 9.0, "b": 9.0, "gamma": 90.0}}}, "ground_state": {"method": "r²SCAN+rVV10", "program": "dft", "energy_above_hull_meV_per_atom": 8, "magnetic_order": "none"}, "notes_on_the_results": {"notes": ["The values leave out spin–orbit coupling, which takes the crystal's gap from 0.12 to 0.07 eV, and can move both band edges. If it inverts the bands, the real face may have states that cross the gap.", "The remaining notes are on the crystal's structure and ground state.", "Another structure of this formula, one built by analogy with a form of Tl₅Se₂Cl, in space group P4/ncc, lies 6 meV per atom below the crystal.", "In r²SCAN+rVV10, a gap as narrow as this crystal's is often half the real one, or less."]}, "run_times": {"this_property": ["The learned potential PET-OMat, first guess at the structure, which DFT may not use (16 atoms): 12 s on 4 vCPUs (AMD EPYC).", "The learned potential PET-OMat, screening and relaxations of candidate slabs, 3 runs (at most 128 atoms): from 95 s (1 face) to 9.7 min (12 faces) on 16 vCPUs (AMD EPYC), summing to 13 min.", "r²SCAN+rVV10 relaxation in a fixed cell, 6 runs (cell with vacuum): from 25 s (32 atoms, 9 k-points, 4 steps) to 3.2 min (96 atoms, 6 k-points, 6 steps) on 16 vCPUs (Intel Xeon), summing to 8.5 min.", "r²SCAN+rVV10 single point, 9 runs: from 11 s (32 atoms, 4 k-points, cell with vacuum) to 3.0 min (96 atoms, 8 k-points, cell with vacuum) on 16 vCPUs (Intel Xeon), summing to 7.9 min.", "r²SCAN+rVV10 single point, 3 runs: from 37 s to 58 s (both of those: 16 atoms, 96 k-points) on 4 vCPUs (Intel Xeon), summing to 2.4 min.", "r²SCAN+rVV10 single point with band energies, 3 runs (cell with vacuum): from 43 s (48 atoms, 16 k-points, bands at 11 k-points) to 6.0 min (96 atoms, 8 k-points, bands at 17 k-points) on 16 vCPUs (Intel Xeon), summing to 8.1 min.", "r²SCAN+rVV10 single point with band energies, 2 runs (16 atoms, bands at 1 k-point): 17 s (3×3×3 k-mesh) and 25 s (75 k-points) on 4 vCPUs (Intel Xeon).", "HSE06 single point with band energies, 3 runs (16 atoms, 3×3×3 k-mesh): from 43 s (bands at 2 k-points) to 51 s (bands at 3 k-points) on 16 vCPUs (AMD EPYC), summing to 2.3 min.", "HSE06 single point, 3 runs (4 k-points, cell with vacuum): from 72 s (32 atoms) to 5.7 min (64 atoms) on 16 vCPUs (Intel Xeon), summing to 8.2 min.", "Together these used 13 vCPU-hours.", "These runs were for 3 cuts of its faces together."]}}